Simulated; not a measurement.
{"property": "capture of carriers at a defect's level", "host": "Hf₀.₅Zr₀.₅O₂ in hafnia's polar orthorhombic form, with Hf and Zr in alternate (001) planes", "formula": "HfZrO4", "space_group": "Pc", "defect": "W on a site of Hf next to a vacancy of O", "symbol": "W_Hf–v_O", "level": "(-2/-3)", "lies_on": "site 1 of O's 4 kinds (1 Hf and 2 Zr at a mean 2.11 Å in the crystal)", "series": ["Capture at the levels of W_Hf–v_O in Hf₀.₅Zr₀.₅O₂ in hafnia's polar orthorhombic form, with Hf and Zr in alternate (001) planes", "Capture at the (-2/-3) level of W_Hf in Hf₀.₅Zr₀.₅O₂ in hafnia's polar orthorhombic form, with Hf and Zr in alternate (001) planes, alone and with a neighbouring defect", "Capture at the (-2/-3) level of v_O in Hf₀.₅Zr₀.₅O₂ in hafnia's polar orthorhombic form, with Hf and Zr in alternate (001) planes, alone and with a neighbouring defect"], "method": "Every value is calculated by DFT, and not measured, in our plane-wave PAW DFT code. Each is under its method's name: the screened hybrid HSE06; DD-r²SCAN, which is r²SCAN with a share of 1/ε∞ = 0.205 of unscreened exact exchange; the middle-range hybrid HISS; or plain r²SCAN, whose gap is too narrow. The cell has 144 sites, on r²SCAN's lattice, with one mean-value k-point and smooth cutoffs centred on 510 eV (HSE06 and HISS) and 540 eV (DD-r²SCAN and r²SCAN). Each charge's start came from a search of many sites, shapes and spins in r²SCAN and HSE06, on an earlier build. HSE06 relaxed those starts. To find two states that a downhill path joins, one charge's structure is then given the other charge and relaxed. Each method relaxed both states at those spins, and followed each along the line through the minima, with closed shells kept unpolarised. Lower electronic states were searched for at both minima's structures, and not at the other points. The points take a looser SCF tolerance than the default, which moved a test's energy by under 0.2 meV. Where the carrier leaves its orbital on the defect, the difference of the two curves is extended as a straight line. Levels have Kumagai and Oba's correction (Phys. Rev. B 89, 195205), and count from that method's own band edges. The ions beyond the cell are added, as a second vibration that a point charge displaces, to the relaxation energies, Huang–Rhys factors, light, barriers and cross-sections. Cross-sections follow Alkauskas, Yan and Van de Walle (Phys. Rev. B 90, 075202), on each method's anharmonic curves. All take HSE06's electron–phonon coupling with the bands within 26 meV of the edge, uncorrected for the cell's charge, and a point charge's Sommerfeld factor at HSE06's harmonic mean mass. That analysis is by our own code. There is no spin–orbit coupling, dispersion term, vibrational entropy or narrowing of the gap by vibrations.", "lab_check": {"result": "This kind missed most of the marks that were set before it was compared with measurements. Only its levels passed. The figures are HSE06's, mostly for Si, Ge and GaN, and no gate oxide or silicon nitride was checked.", "levels": "Passed in HSE06 and DD-r²SCAN, and missed in the other two. 55 of 57 were found, and missed by 0.13 eV on average (10% of the gap), and by up to 0.67. DD-r²SCAN's missed by 0.13, HISS's by 0.18 and r²SCAN's by 0.28. Differences within a host missed by 0.14 eV, which is 90% of their mean size, though those over 0.2 eV had the right sign in 93% of pairs. The only three in oxides (Ga₂O₃ and ZnO) were all about 0.4 eV too shallow (34 to 71% of their depth). HSE06's gaps of GaN and AlN are 8% too narrow, and the other hybrids' 5 to 16% too wide. Oxides' gaps may be further off.", "relaxation_energies": "Missed. 20 were too large by 0.17 eV on average (53% of the measured mean), as an offset and not a factor, and the other hybrids' were larger still. In GaN about 0.07 eV of that comes from how the measured ones are defined. Changes within a host were good to 28%, and those over 0.1 eV had the right sign in 96% of pairs. Ten phonon energies were 37% too low, largely as they leave out the ions beyond the cell.", "light": "Missed. All 16 energies were too low, by 0.45 eV on average (17%; DD-r²SCAN's missed by 12% and HISS's by 11%) and by up to 1.3 in ZnO, though changes over 0.2 eV within a host all had the right sign. Ten widths in GaN were within 11% on average, but their order was unreliable.", "cross_sections": "Missed badly. 30 of 44 got a value. The 16 that release under three times their relaxation energy were off by a median factor of 10, and by up to 10⁵. The other 14 were off by a median factor of about 6,000, and by up to 10¹⁰ or more, nearly all too low, as were all 7 at attractive centres.", "barriers": "Missed. The cross-sections' own had a value for only 11, which missed by 0.02 eV on average, or as much as their size. Of the 16 classical barriers on the curves, 8 were under 0.1 eV, and the rest were 0.12 to 2.3 eV. So a high barrier or a small cross-section here doesn't show that the real capture is slow."}, "known_error": "A random sample, of 69 levels of 25 defects, was repeated in HSE06 in a cell about twice as large, at one k-point. In gaps over 2 eV the levels moved by 0.3% of the gap on average, the relaxation energies by 1.5% of their mean and the barriers by 5% of theirs. In narrower gaps those were 1.3%, 7% and 27%, the last mostly in a few cases. Cross-sections typically moved under twofold, but at worst by over 10⁵ (in Ge). By the later, fuller set of those repeats, about one in nine distances between the minima, and one in seven Huang–Rhys factors, moved by 10% or more. Searching 26 crossings in all coordinates changed their barriers by about 20% of their mean, and lowered 5 by over 0.1 eV. In a small cell, VASP's HSE06 repeated 172 sums of the two relaxation energies to 0.3% of their mean in the wider gaps, and to 0.5% in the narrower. In one more it ended in another electronic state, and was 55% higher. A barrier that rests on an extended curve is rough. Searching 61 defects again, with three times the random moves, found a lower state at 7 of their 183 stable charges (4%).", "definitions": "Q is the mass-weighted distance along the straight line from the higher charge's minimum (x = 0) to the lower's (x = 1). A charge's relaxation energy is its energy at the other's structure above its own minimum. Its phonon energy is from the cell's curvature along Q about that minimum, and its Huang–Rhys factor counts the phonons in its relaxation. A barrier on the curves is the least classical energy at which the two states meet, with the carrier at its band's edge. Tunnelling or a crossing off the line can make a real activation energy far lower, and a repulsive centre's field adds to it. Marcus's is (released − λ)²/4λ, for the mean relaxation energy λ, where the two are within twofold. A capture is inverted if it releases more than the final charge's relaxation energy. Light's energies are vertical ones, between the level and that band's edge. They're given where they lie in the gap and both charges keep the carrier on the defect, and don't show that it glows. A width is at half height, for a Gaussian. It takes one vibration along the line for all those in the cell, and so is narrower than they would give wherever soft and stiff ones both take part. A cross-section is for direct capture by many phonons alone, into one final structure, and is the coefficient over √(3kT/m), with the density-of-states mass. It leaves out capture through excited or hydrogen-like states, other vibrations, Auger capture and light, so a real one can be far larger. The carrier is taken to be in its band, though many oxides trap holes by themselves. A host's atom between the sites, with an empty site beside it, has sometimes just swung aside by about 1 Å, with its bonds whole. A small v is a vacancy.", "notes_with_values_in_HSE06_unless_they_name_another_method": ["In this host HSE06 traps a hole with no defect, about 0.35 eV from its band's edge. So a defect binds one only by as much as its level is deeper than that.", "Some of these results are doubtful; see the notes after them."], "band_gap_eV": {"HSE06": 5.62, "DD-r²SCAN": 6.33, "HISS": 6.49, "r²SCAN": 4.47}, "level_above_valence_band_eV": {"HSE06": 4.95, "DD-r²SCAN": 5.28, "HISS": 5.65, "r²SCAN": 4.08}, "distance_between_the_minima_u½Å": {"HSE06": 4.73, "DD-r²SCAN": 4.79, "HISS": 4.7, "r²SCAN": 4.77}, "longest_move_of_an_atom_Å": {"HSE06": 0.46, "DD-r²SCAN": 0.44, "HISS": 0.44, "r²SCAN": 0.45}, "part_of_each_relaxation_energy_from_ions_beyond_the_cell_eV": 0.29, "states": [{"charge": -2, "net_spin_μB": 0, "structure_in_HSE06": "One W lies 0.87 Å from a 7-fold site of Hf, with 5 O at 2.04 to 2.32 Å and 1 Zr at 2.69 Å. A 3-fold site of O is empty, 1.34 Å from the W.", "relaxation_energy_eV": {"HSE06": 1.02, "DD-r²SCAN": 1.05, "HISS": 1.07, "r²SCAN": 0.94}, "phonon_energy_meV": {"HSE06": 23, "DD-r²SCAN": 23, "HISS": 24, "r²SCAN": 21}, "Huang_Rhys_factor": {"HSE06": 35.0, "DD-r²SCAN": 37.0, "HISS": 37.0, "r²SCAN": 34.0}}, {"charge": -3, "net_spin_μB": 1, "structure_in_HSE06": "One W lies 0.77 Å from a 7-fold site of Hf, with 4 O at 2.09 to 2.19 Å and 2 Zr at 2.78 to 2.83 Å. A 3-fold site of O is empty, 1.38 Å from the W.", "relaxation_is_a_rough_one_from_an_extended_curve_in": "HSE06 and r²SCAN", "relaxation_energy_eV": {"HSE06": 1.19, "DD-r²SCAN": 1.21, "HISS": 1.25, "r²SCAN": 1.03}, "phonon_energy_meV": {"HSE06": 21, "DD-r²SCAN": 21, "HISS": 22, "r²SCAN": 20}, "Huang_Rhys_factor": {"HSE06": 46.0, "DD-r²SCAN": 47.0, "HISS": 48.0, "r²SCAN": 40.0}}], "electron_capture": {"reaction": "W_Hf–v_O(-2) + e⁻ → W_Hf–v_O(-3)", "centre": "repulsive", "energy_released_eV": {"HSE06": 0.67, "DD-r²SCAN": 1.06, "HISS": 0.85, "r²SCAN": 0.38}, "barrier_rests_on_an_extended_curve_in": "HSE06, DD-r²SCAN and HISS", "barrier_on_the_curves_eV": {"HSE06": 0.07, "DD-r²SCAN": 0.01, "HISS": 0.05}, "Marcus's_barrier_eV": {"HSE06": 0.04, "DD-r²SCAN": 0.0, "HISS": 0.02, "r²SCAN": 0.09}, "absorbed_light_that_frees_the_carrier_eV": {"HSE06": 1.69, "DD-r²SCAN": 2.1, "HISS": 1.92, "r²SCAN": 1.33}, "direct_multiphonon_cross_section_at_300_K_cm²": {"HSE06": 5.6e-19, "DD-r²SCAN": 5.2e-18, "HISS": 1.2e-18, "r²SCAN": 5e-20}, "its_range_among_the_hybrids_in_decades": 1.0, "in_HSE06": {"coupling_eV_per_u½Å": 0.018, "coupling_taken_at": "W_Hf–v_O(-3)", "Sommerfeld_factor_at_300_K": 0.0004, "coefficient_at_300_K_cm³_per_s": 4.9e-12, "cross_section_cm²": {"150 K": 1.8e-20, "450 K": 2.7e-18}, "its_activation_energy_near_300_K_eV": 0.11}}, "hole_capture": {"reaction": "W_Hf–v_O(-3) + h⁺ → W_Hf–v_O(-2)", "centre": "attractive", "energy_released_eV": {"HSE06": 4.95, "DD-r²SCAN": 5.28, "HISS": 5.65, "r²SCAN": 4.08}, "barrier_on_the_curves_eV": {"HSE06": "over 2.5", "DD-r²SCAN": "over 2.5", "HISS": "over 2.5", "r²SCAN": "over 2.5"}, "Marcus's_barrier_eV": {"HSE06": "over 2.5", "DD-r²SCAN": "over 2.5", "HISS": "over 2.5", "r²SCAN": 2.44}, "emitted_light_eV": {"HSE06": 3.93, "DD-r²SCAN": 4.23, "HISS": 4.58, "r²SCAN": 3.14}, "its_width_at_0_K_eV": {"HSE06": 0.41, "DD-r²SCAN": 0.42, "HISS": 0.42, "r²SCAN": 0.41}, "doubts_on_the_cross_section": "In HSE06 the capture releases over three times its relaxation energy, where one vibration gives far too little, and other routes usually take over. An attractive centre often captures much faster through its hydrogen-like states.", "direct_multiphonon_cross_section_at_300_K_cm²": {"HSE06": "under 1e-24", "DD-r²SCAN": "under 1e-24", "HISS": "under 1e-24", "r²SCAN": "under 1e-24"}, "in_HSE06": {"coupling_eV_per_u½Å": 0.0091, "coupling_taken_at": "W_Hf–v_O(-3)", "Sommerfeld_factor_at_300_K": 27.0}}, "agreement_between_methods": {"the_level_lies": {"in the gap's upper half": "HSE06, DD-r²SCAN, HISS and r²SCAN"}, "the_lower_barrier_on_the_curves_is": {"the electron's": "HSE06, DD-r²SCAN, HISS and r²SCAN"}, "the_electron's_capture_is": {"not inverted": "HSE06, DD-r²SCAN, HISS and r²SCAN"}, "the_hole's_capture_is": {"inverted": "HSE06, DD-r²SCAN, HISS and r²SCAN"}, "range_of_λ_among_the_hybrids_as_percent_of_its_mean": 5}, "atoms_in_HSE06": {"orbital_that_takes_the_carrier": "By Löwdin's projections at x = 0.5 and one k-point, which can make like atoms differ, it has 66% on W1 (mostly d), and 2% on the half of the atoms that is furthest from the defect.", "bonds_and_near_distances_that_change_most_Å_from_-2_to_-3": ["O5–W1 2.325 → 3.023", "O3–Zr4 3.161 → 3.006", "Zr2–W1 2.971 → 2.829", "Zr3–O4 2.288 → 2.195", "Zr1–W1 2.691 → 2.777", "O6–Zr1 2.990 → 3.069"], "shortest_distances_between_a_vacancy's_neighbours_Å": ["Zr–W 2.69 → 2.78 (3.72 in the perfect crystal)", "Zr–W 2.97 → 2.83 (3.42 in the perfect crystal)", "Zr–Zr 3.48 → 3.48 (3.76 in the perfect crystal)"], "columns": "atom | place at x = 0, in Å from the defect's middle | move to x = 1, in Å | moments at x = 0 and 1, in μB | Bader charges likewise", "nearest_atoms": ["W1 | -0.26 -0.22 -0.57 | 0.23 -0.09 -0.08 | 0.00 0.78 | 0.96 0.61", "Zr1 | -0.43 1.75 1.24 | -0.04 -0.03 -0.06 | 0.00 0.00 | 2.25 2.23", "O1 | -1.12 0.94 -2.00 | -0.04 -0.03 0.05 | 0.00 0.02 | -1.33 -1.35", "Zr2 | 2.01 -0.73 1.28 | -0.02 0.00 0.00 | 0.00 0.01 | 2.48 2.36", "O2 | -1.62 -1.75 0.03 | -0.02 0.10 -0.03 | 0.00 0.02 | -1.35 -1.38", "O3 | 1.35 0.20 -1.92 | 0.04 0.06 -0.16 | 0.00 0.04 | -1.35 -1.35", "O4 | 0.92 -1.95 -0.03 | 0.04 -0.15 0.04 | 0.00 0.03 | -1.37 -1.38", "O5 | -2.16 0.74 0.36 | -0.28 0.25 0.26 | 0.00 0.03 | -1.37 -1.37", "O6 | 1.45 0.29 3.05 | 0.01 -0.02 0.02 | 0.00 0.00 | -1.40 -1.40", "O7 | 2.91 0.96 0.62 | 0.02 0.02 0.06 | 0.00 0.00 | -1.38 -1.39", "Hf1 | 2.28 1.84 -1.16 | -0.02 -0.04 0.06 | 0.00 0.01 | 2.71 2.65", "Zr3 | -0.59 -3.08 1.28 | -0.01 0.05 -0.02 | 0.00 0.02 | 2.71 2.70", "Zr4 | -0.57 1.90 -3.77 | 0.00 -0.04 0.05 | 0.00 0.01 | 2.72 2.72", "Zr5 | 1.97 -0.80 -3.72 | 0.02 -0.01 -0.06 | 0.00 0.01 | 2.74 2.73"]}, "curves_in_HSE06": {"columns": "x | Q in u½Å | the cell's energy in eV above its own minimum, of W_Hf–v_O(-2) | of W_Hf–v_O(-3). Brackets mark a point that the curve leaves out, as one charge's electrons are changing their state there or before it, and a dash one that wasn't obtained.", "points": ["-0.87 | -4.11 | 2.678 | –", "-0.70 | -3.33 | 1.464 | –", "-0.52 | -2.44 | 0.640 | –", "-0.37 | -1.76 | 0.284 | (1.191)", "0.00 | 0.00 | 0.000 | (0.811)", "0.25 | 1.18 | 0.071 | 0.550", "0.50 | 2.37 | 0.233 | 0.270", "0.75 | 3.55 | 0.453 | 0.071", "1.00 | 4.73 | 0.735 | 0.000", "1.35 | 6.41 | 1.295 | 0.154", "1.69 | 8.02 | 2.071 | 0.608", "2.05 | 9.68 | 3.154 | 1.404", "2.41 | 11.42 | 4.616 | 2.602"]}, "host_crystal": {"primitive_cell_Å": ["0.0000 5.0511 0.0000", "-0.0077 0.0000 5.0781", "5.2654 0.0000 -0.0080"], "supercell_matrix": [[-2, 1, -1], [1, -2, -1], [-1, -2, 1]], "nearest_image_Å": 12.5, "means_over_directions_in_r²SCAN": {"optical_permittivity": 4.88, "static_permittivity": 23.6, "mean_longitudinal_optical_phonon_meV": 83}, "masses_of_one_band_and_valley_in_HSE06": {"electron": {"density_of_states": 1.8, "harmonic_mean": 1.8}, "hole": {"density_of_states": 2.5, "harmonic_mean": 1.7}}}, "notes_on_the_results": {"notes_with_values_in_HSE06_unless_they_name_another_method": ["At the other charge's structure W_Hf–v_O(-2) has a lower electronic state than the one whose values are given: by 0.05 eV in HSE06 (net spin 0 μB), 0.15 eV in DD-r²SCAN (net spin 0 μB), 0.08 eV in HISS (net spin 0 μB) and 0.10 eV in r²SCAN (net spin 0 μB).", "In DD-r²SCAN and HISS the carrier changes its orbital on the defect between the minima. The curves keep to one orbital, so barriers beyond that change are less sure."]}, "run_times": ["HSE06 relaxation and search for lower electronic states in our DFT code, 3 runs (143 atoms): 40 to 55 s each on one H100.", "HSE06 in our DFT code: both charges' relaxations, the points of both curves, and the searches for lower electronic states (143 atoms): 273 s on one H100.", "HSE06 relaxation of the perfect supercell, and band edges in the primitive cell, in our DFT code (144 atoms): 24 s on one H200.", "HSE06 electron–phonon couplings with the band edges in our DFT code (143 atoms): 155 s on one H100.", "DD-r²SCAN in our DFT code: both charges' relaxations, the points of both curves, and the searches for lower electronic states (143 atoms): 351 s on one H100.", "DD-r²SCAN relaxation of the perfect supercell, and band edges in the primitive cell, in our DFT code (144 atoms): 24 s on one H200.", "HISS in our DFT code: both charges' relaxations, the points of both curves, and the searches for lower electronic states (143 atoms): 381 s on one H100.", "HISS relaxation of the perfect supercell, and band edges in the primitive cell, in our DFT code (144 atoms): 34 s on one H200.", "r²SCAN in our DFT code: both charges' relaxations, the points of both curves, and the searches for lower electronic states (143 atoms): 1,595 s on 32 vCPUs (AMD EPYC 9755).", "r²SCAN relaxation of the perfect supercell, and band edges in the primitive cell, in our DFT code (144 atoms): 17 s on 32 vCPUs (AMD EPYC)."]}